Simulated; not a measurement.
{"formula": "ZnWO4", "space_group": "P2/c", "property": "the electronic and static permittivities, Born charges and optical vibrations at Γ", "method": {"name": "the dielectric response, starting from the crystal as relaxed in PBE0", "program": "our DFT code", "run_in": "PBE0", "as_run": ["Our DFT code calculated the response to a field and the vibrations at Γ by perturbation theory in PBE0, for the relaxed crystal. The force constants come from a coarser k-mesh than usual, and are corrected by the change that r²SCAN shows between the two."], "by_quantity": ["birefringence: PBE0, of the electrons alone, at long wavelengths; in size", "refractive index: PBE0, of the electrons alone, at long wavelengths"], "in_general": "Perturbation theory gives the electronic permittivity and, except in most magnets, the Born charges. Where it can't take the ground state's functional, another stands in. Harmonic vibrations give the ions' part. Against measurements, r²SCAN's electronic permittivity was typically 5% off (HSE06's 2%), at worst 31% high or 66% low, and the top frequency 3%. Across 120 crystals, r²SCAN's static permittivity was typically 4% off below 20, and 21% above. Our DFT code gives the electrons' response and force constants. A repeat uses VASP. Our own scripts take slopes where runs give only forces or Berry phases, impose symmetry and sum rules, find the modes, and apply Gonze and Lee's formulas."}, "notes": ["Our DFT code calculated the response to a field and the vibrations at Γ by perturbation theory in PBE0, for the relaxed crystal. The force constants come from a coarser k-mesh than usual, and are corrected by the change that r²SCAN shows between the two."], "structure": {"cell": {"a": 4.695, "b": 5.747, "c": 4.908, "beta": 90.8}, "sites": [["Zn", "2e", 0, 0.1835, 0.25], ["W", "2f", 0.5, 0.6822, 0.25], ["O", "4g", 0.2456, 0.1269, 0.5979], ["O", "4g", 0.2857, 0.3947, 0.0622]], "relaxed_in": "PBE0", "starting_structure": "a measured one from the Crystallography Open Database"}, "values": {"electronic_permittivity": 4.42, "static_permittivity": 18.1, "refractive_index": 2.102, "birefringence": 0.14, "lowest_optical_vibration_at_Γ_in_cm⁻¹": 85, "highest_vibration_at_Γ_without_the_longitudinal_shift_in_cm⁻¹": 929, "highest_vibration_at_Γ_with_the_longitudinal_shift_in_cm⁻¹": 929}, "notes_on_the_results": {"notes": ["Electronic permittivity ε∞, with the ions held: 4.19 along b, and from 4.28 to 4.78 in the plane of a and c, with a mean of 4.42. Well below the gap and above the vibrations, the mean gives a refractive index of 2.102, and the birefringence is 0.140.", "Born charges in e, as means over directions: Zn +2.89 (principal values +2.61, +2.67 and +3.39), W +6.19 (principal values +5.25, +5.82 and +7.51), O1 −2.19 (principal values −4.16, −1.40 and −1.01), O2 −2.35 (principal values −3.81, −2.22 and −1.02).", "Static permittivity, with the ions free and the cell held: 14.7 along b, and from 18.0 to 21.7 in the plane of a and c, with a mean of 18.1. Of the 13.7 that the ions add to the mean, 3.51 comes from the vibration at 244 cm⁻¹ (kinetic energy 81% O and 14% W), 2.74 from that at 136 cm⁻¹ (51% Zn, 38% O and 11% W) and 1.91 from that at 144 cm⁻¹ (79% Zn and 15% W). The polar vibrations' mean frequency, weighted by what each adds and taken over inverse squares, is 193 cm⁻¹.", "Optical vibrations at Γ, without the longitudinal shift, run from 85 to 929 cm⁻¹, and number 33. The lowest one's kinetic energy is 75% W and 18% Zn, and the highest one's 96% O. With the field that a long polar wave brings, the polar vibrations reach 928 cm⁻¹ at most, so the highest frequency is still the 929 of one that isn't polar."]}, "run_times": {"this_calculation": ["Our DFT code, PBE0 DFPT Γ-point phonons with their ground state (12 atoms, 36 k-points): 7.6 min on 16 vCPUs (Intel Xeon).", "Our DFT code, r²SCAN DFPT Γ-point phonons with their ground state, 2 runs (12 atoms): 83 s (72 k-points) and 2.5 min (36 k-points) on 16 vCPUs (Intel Xeon).", "Our DFT code, PBE0 single point (12 atoms, 3×3×3 k-mesh): 15 s on 16 vCPUs (Intel Xeon).", "Our DFT code, PBE0 DFPT permittivity and Born charges with their ground state, 2 runs (12 atoms): 98 s (3×3×3 k-mesh) and 4.5 min (72 k-points) on 16 vCPUs (AMD EPYC).", "Together these used 4.7 vCPU-hours."]}}